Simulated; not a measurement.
{"formula": "Ba3Ta2Se9", "space_group": "P2_1/c", "property": "relaxed structure and ground state", "method": {"name": "AM05", "program": "VASP 6.6.1", "in_general": "The crystal is relaxed with density functional theory in VASP, a plane-wave PAW code, using AM05, a GGA functional, with spin. DFT starts from a learned potential's guess (PET-MAD or PET-OMat) where that lies near the starting structure, and from the starting structure too where the guess goes far. A few collinear magnetic orders are tried wherever a moment survives, and the relaxation keeps the starting symmetry unless such an order lowers it. All this is at 0 K, for perfectly ordered crystals, without zero-point energy, spin–orbit coupling, a Hubbard U or long-range dispersion forces. VASP gives the energies, forces and stresses, and our own optimiser moves the atoms and the cell, with the stress corrected for the finite cutoff."}, "values": {"volume_Å3_per_atom": 28.33, "density_g_per_cm3": 6.22, "formation_energy_eV_per_atom": -1.269, "band_gap_eV": 1.16, "least_direct_gap_eV": 1.16, "magnetic_order": "none"}, "structure": {"cell": {"a": 7.292, "b": 12.474, "c": 17.575, "beta": 97.15}, "sites": [["Ba", "4e", 0.2329, 0.0938, 0.0811], ["Ba", "4e", 0.2482, 0.0511, 0.4183], ["Ba", "4e", 0.2631, 0.7528, 0.7471], ["Ta", "4e", 0.2116, 0.0654, 0.8486], ["Ta", "4e", 0.2731, 0.0659, 0.6544], ["Se", "4e", -0.0068, 0.0249, 0.254], ["Se", "4e", 0.0257, 0.6439, 0.5838], ["Se", "4e", -0.0013, 0.1901, 0.6178], ["Se", "4e", 0.1969, 0.5873, 0.0725], ["Se", "4e", 0.2257, 0.23, 0.7505], ["Se", "4e", 0.3232, 0.5733, 0.4364], ["Se", "4e", 0.4427, 0.219, 0.8772], ["Se", "4e", 0.5036, 0.5048, 0.2582], ["Se", "4e", 0.479, 0.1634, 0.5798]], "relaxed_in": "AM05", "starting_structure": "a measured one from the Crystallography Open Database", "before_relaxation": {"space_group": "P2_1/c", "cell": {"a": 7.358, "b": 12.374, "c": 17.593, "beta": 97.36}, "sites": [["Ba", "4e", 0.2377, 0.0887, 0.084], ["Ba", "4e", 0.2449, 0.0703, 0.4203], ["Ba", "4e", 0.246, 0.7416, 0.7472], ["Ta", "4e", 0.2196, 0.0565, 0.8505], ["Ta", "4e", 0.2747, 0.0656, 0.6539], ["Se", "4e", 0.0017, 0.025, 0.2511], ["Se", "4e", 0.0022, 0.6521, 0.582], ["Se", "4e", 0.0106, 0.1902, 0.6153], ["Se", "4e", 0.2022, 0.5868, 0.0711], ["Se", "4e", 0.256, 0.2295, 0.7588], ["Se", "4e", 0.3127, 0.5838, 0.4398], ["Se", "4e", 0.4675, 0.2045, 0.8821], ["Se", "4e", 0.4916, 0.5177, 0.2596], ["Se", "4e", 0.4952, 0.1578, 0.585]]}}, "measured": ["Measured at an unlisted temperature: a = 7.358 Å, b = 12.374 Å, c = 17.593 Å and β = 97.36° (Chung and Lee, Inorganic Chemistry, 2013; COD 4337480). The relaxed volume is 0.1% smaller. In the measured cell, the relaxed fractional coordinates put every atom within 0.27 Å of its measured place. One Se atom's nearest Se in the measured crystal lies at 2.95 Å, and in the relaxed one those two lie 2.73 Å apart. Either the calculation or the measurement may be at fault, since published coordinates are often much less sure than the cell."], "notes_on_the_results": {"notes": ["Relaxed Ba₃Ta₂Se₉: space group P2_1/c, 56 atoms in the primitive cell, 28.33 Å³ per atom, 6.22 g/cm³", "Neighbours: Ba1 and Ba2 have 10 Se at 3.25 to 4.05 Å [1 more Se at 4.30 to 4.36 Å]. Ba3 has 12 Se at 3.27 to 3.99 Å [distorted BaSe₁₂ anticuboctahedron]. Ta1 and Ta2 have 6 Se at 2.39 to 2.94 Å [TaSe₆ octahedron, uneven bonds, angles 59 to 106°]. Se1 has 2 Ta at 2.46 and 2.90 Å (81° apart) and 4 Ba (2 at 3.25 to 3.34 and 2 at 3.79 to 3.99 Å). Se2 has 1 Ta at 2.42 Å and 3 Ba (1 at 3.31, 1 at 3.33 and 1 at 3.44 Å). Se3 has 1 Ta at 2.55 Å, 1 Se at 2.73 Å (Ta–Se–Se 61°) and 3 Ba (1 at 3.30, 1 at 3.32 and 1 at 3.52 Å). Se4 has 1 Ta at 2.42 Å and 4 Ba at 3.27 to 4.05 Å. Se5 has 2 Se at 2.57 and 2.73 Å, 2 Ta at 2.69 and 2.70 Å and 3 Ba (1 at 3.58, 1 at 3.71 and 1 at 3.73 Å). Se6 has 1 Ta at 2.39 Å and 4 Ba (2 at 3.30 to 3.42 and 2 at 3.95 to 4.04 Å). Se7 has 1 Ta at 2.56 Å, 1 Se at 2.57 Å (Ta–Se–Se 63°) and 2 Ba at 3.27 and 3.32 Å. Se8 has 2 Ta at 2.48 and 2.94 Å (80° apart) and 4 Ba at 3.40 to 3.82 Å. Se9 has 1 Ta at 2.44 Å and 4 Ba at 3.33 to 3.55 Å. The shortest Ta–Ta distance is 3.50 Å.", "DFT ends in this structure both from the starting structure and from a learned potential's guess.", "Formation energy: −1.269 eV per atom, from bcc Ba (space group Im-3m), bcc Ta (space group Im-3m) and trigonal Se (space group P3_121).", "Magnetism: no moments survive from a start with parallel spins.", "Band gap (AM05): 1.16 eV, direct, at Γ."]}, "run_times": {"this_calculation": ["The learned potential PET-MAD, first guess at the structure, which DFT may not use (56 atoms): 14 s on 4 vCPUs (AMD EPYC).", "VASP, AM05 single point, 3 runs (56 atoms): from 21 min (16 k-points) to 2.9 h (4 k-points, spin-polarised, light settings) on 32 vCPUs (AMD EPYC), summing to 4.8 h.", "The learned potential PET-OMat, finite-difference Hessian to precondition DFT's relaxation, 2 runs (56 atoms): 18 to 40 s each on 4 vCPUs (AMD EPYC).", "VASP, AM05 relaxation, 2 runs (56 atoms, 4 k-points): 27 min (5 steps) and 48 min (6 steps) on 32 vCPUs (AMD EPYC).", "VASP, AM05 single point with band energies (56 atoms, 6 k-points, bands at 44 k-points): 41 min on 32 vCPUs (AMD EPYC).", "Together these used 217 vCPU-hours."]}}